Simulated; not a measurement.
{"formula": "TiSnNbO6", "space_group": "P-31c", "property": "optical response and colour of a metal", "method": {"name": "r²SCAN+U (U = 1.4 eV on Ti)", "program": "dft", "known_error": "In our tests on 21 metals, its reflectance near 633 nm missed the measured one by 4 percentage points in the median, but by 19 to 28 in copper, TiN and AuAl₂, and in an earlier test by 38 in VN."}, "notes": ["The spectrum is that of independent particles, without local fields or spin–orbit coupling. The free electrons' damping isn't calculated, but taken as 0.1 eV. The transitions between bands are smeared by 0.1 eV, and their lifetimes, which would smooth peaks and dips, are left out.", "A reflectance is a flat surface's at normal incidence, and the colour is that of its mirror reflection in daylight. They and ε are means over polarisations. The film is free-standing and has that mean ε, and the sunlight is AM1.5G. The sphere is far smaller than the wavelength, and a value for a range is a mean over photon energy. The dip is the lowest clear local minimum from 390 to 750 nm, and its place is only rough.", "Correlation, which makes the electrons of a narrow d band heavier, is left out, so the real plasma energies are probably lower.", "The lowest plasmon is taken as the first energy at which ε₁ rises through zero with an ε₂ under 2, or under 5 if that zero is sharp. The strongest peak of energy loss can lie far higher."], "caution": "The crystal's structure or ground state is in some doubt; see the notes after the results.", "values": {"unscreened_plasma_energy_of_free_electrons_eV": 2.66, "least_unscreened_plasma_energy_over_polarisations_eV": 2.46, "polarisation_of_plasmon_and_onset": "across c", "lowest_plasmon_eV": 1.47, "interband_onset_eV": null, "width_of_clear_window_above_plasmon_eV": 0.0, "reflectance_percent": {"450 nm": 11, "550 nm": 9, "633 nm": 9, "650 nm": 9}, "permittivity_at_633_nm": {"ε1": 2.1, "ε2": 1.5}, "dip_in_reflectance": {"wavelength_nm": 520, "reflectance_percent": 9}, "interband_ε2": {"0.5 eV": 7.6, "0.75 eV": 9.0, "1 eV": 9.0, "1.25 eV": 4.5, "1.5 eV": 1.2, "2 eV": 1.3, "3 eV": 0.06, "5 eV": 6.1}, "colour_CIELAB": {"L*": 36, "a*": 4, "b*": -7, "C*": 8}, "sunlight_absorbed_by_an_opaque_piece_percent": 73, "daylight_through_a_10_nm_film_percent": 88, "width_of_hyperbolic_range_eV": 0.0, "absorption_of_a_small_sphere_in_water_um2_per_um3": {"400 to 700 nm": 4.8, "700 to 1350 nm": 20}, "mean_interband_ε2_from_800_to_2500_nm": 6.5}, "structure": {"cell": {"a": 5.108, "c": 9.145}, "sites": [["Ti", "2c", "1/3", "2/3", 0.25], ["Sn", "2b", 0, 0, 0], ["Nb", "2d", "2/3", "1/3", 0.25], ["O", "12i", 0.0031, 0.3475, 0.1313]], "relaxed_in": "r²SCAN+U (U = 1.4 eV on Ti)", "starting_structure": "a calculated one from the Alexandria database"}, "ground_state": {"method": "r²SCAN+U", "program": "dft", "energy_above_hull_meV_per_atom": 108, "magnetic_order": "none"}, "notes_on_the_results": {"notes": ["The free electrons' plasma energy is 2.66 eV (2.8 across c and 2.5 along c). The plasmon is given for light polarised across c, where the crystal conducts best. With the transitions between bands, the lowest plasmon lies at 1.47 eV, where that polarisation's ε₁ rises through zero and ε₂, with the free electrons' part, is 1.7. By axis, the lowest plasmons are: 1.47 eV across c and 1.51 eV along c.", "Up to 8 eV, the mean ε₂ of the transitions between bands has local peaks of 9.7 at 0.9 eV, 6.3 at 5.1 eV and 6.1 at 7.5 eV. For light polarised across c, the ε₂ of the transitions between bands is already over 1 at 0.3 eV, the lowest energy that is looked at, so no onset is given. But it falls under 1 higher up. Counting only energies below 5 eV, it stays there longest from 2.43 eV, and that stretch ends at 3.81 eV. It is over 1 at the plasmon, so no clear window, in which it would stay under 1, opens there.", "At 633 nm, depending on the polarisation, it reflects 11% across c and 5% along c, a contrast of 6 points.", "Between 0.5 and 5 eV, a small sphere of it in water absorbs with its most prominent peak at 1.35 eV, where its cross-section for each volume is 61 μm² per μm³ and ε is −2.5 + 1.2i for the polarisation that absorbs most. The sphere's plasmon needs ε₁ near −3.5 and a small ε₂.", "The remaining notes are on the crystal's structure and ground state.", "The crystal comes out as a metal with its U, which suits insulators: a U favours moments, and an order of charges or orbitals that would open a gap can be missed."]}, "run_times": {"this_property": ["r²SCAN+U single point with independent-particle optics (18 atoms, 600 k-points, 164 bands, k·p interpolation between the k-points): 43 s on 16 vCPUs (AMD EPYC)."]}}